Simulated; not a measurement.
{"formula": "CdSiP2", "space_group": "I-42d", "property": "a first look at the phonon spectrum and its stability", "method": {"name": "harmonic phonons in a learned potential, starting from the crystal as relaxed in r²SCAN", "program": "the learned potential PET-MAD", "settings": {"potential": "PET-MAD"}, "run_in": "PET-MAD", "by_quantity": ["standard entropy: PET-MAD, harmonic, on a structure that the potential relaxed and DFT didn't, at 298 K", "heat capacity: PET-MAD, harmonic, at constant volume, on a structure that the potential relaxed and DFT didn't, at 298 K", "highest phonon at Γ without LO–TO splitting: PET-MAD, harmonic, on a structure that the potential relaxed and DFT didn't"], "in_general": "The potential, and not DFT, relaxes the crystal. Force constants come from moving each atom in a supercell. A potential has no electric fields or spins, so the LO–TO splitting is missing. In PET-MAD, 14 of 217 non-magnetic crystals known at room temperature have imaginary modes, and nine in ten of the stable ones' entropies lie within 8% of measured ones (CRC Handbook; Robie and Hemingway, 1995). The potential gives the forces, and no DFT is run. Our own scripts relax the crystal, and find the force constants and frequencies at the calculated wavevectors. phonopy interpolates, and the scripts sum over its modes."}, "notes": ["Harmonic phonons in the learned potential PET-MAD, which learned r²SCAN, from moving each atom in a supercell at least 16 Å across. The potential itself relaxed the crystal, to 21.25 Å³ per atom, and every value here is for that structure, which DFT didn't relax. The potential has no electric fields, so a polar insulator's LO–TO splitting is missing, and the top of its spectrum may be too low.", "Dispersion: every mode's frequency in cm⁻¹ along three lines from Γ, in the reciprocal axes of the conventional cell, up to the wave that doubles the primitive cell. A point with * is interpolated."], "structure": {"cell": {"a": 5.696, "c": 10.476}, "sites": [["Cd", "4a", 0, 0, 0], ["Si", "4b", 0, 0, 0.5], ["P", "8d", 0.2963, 0.25, 0.125]], "relaxed_in": "r²SCAN", "starting_structure": "a calculated one from the Open Quantum Materials Database"}, "values": {"has_no_imaginary_phonon_by_a_learned_potential": true, "lowest_optical_phonon_at_Γ_(negative_if_imaginary)_by_a_learned_potential_in_cm⁻¹": 70, "highest_phonon_at_Γ_without_the_LO_shift_by_a_learned_potential_in_cm⁻¹": 472, "lowest_phonon_among_the_waves_that_double_the_cell_(negative_if_imaginary)_by_a_learned_potential_in_cm⁻¹": 57, "most_imaginary_phonon_(negative_or_0_if_there_is_none)_by_a_learned_potential_in_cm⁻¹": 0, "top_of_the_phonon_spectrum_by_a_learned_potential_in_cm⁻¹": 489, "mean_phonon_frequency_by_a_learned_potential_in_cm⁻¹": 259, "ratio_of_the_lowest_phonon_gap's_upper_edge_to_its_lower_(1_if_there_is_no_gap)_by_a_learned_potential": 1.09, "zero-point_energy_by_a_learned_potential_in_meV_per_atom": 48.2, "vibrational_entropy_at_298_K_by_a_learned_potential_in_J/(K·mol_of_atoms)": 26.7, "harmonic_heat_capacity_at_298_K_by_a_learned_potential_in_J/(K·mol_of_atoms)": 21.3}, "notes_on_the_results": {"notes": ["Stability: no mode is imaginary at the wavevectors that were calculated, and the interpolation finds none between them, though it can miss a weak instability to a uniform strain.", "At Γ the optical modes are at 70 (×2), 87, 113, 153 (×2), 248 (×2), 273 (×2), 287, 293, 308, 319, 369, 431, 437 (×2), 464 (×2) and 472 cm⁻¹. The whole spectrum's top is 489 cm⁻¹.", "On the zone's boundary, where a wave doubles the cell, the lowest mode at each point is 57 cm⁻¹ at q = (1/2, 1/2, 0), 58 cm⁻¹ at q = (0, 0, 1) and 61 cm⁻¹ at q = (1/2, 0, 1/2). The softest has 85% of its kinetic energy on Cd and 14% on P. Cd moves furthest. Here q is in the reciprocal axes of the conventional cell.", "Branches, with each element's share of their kinetic energy: 6 from 0 to 103 cm⁻¹ (82% Cd, 14% P); 10 from 113 to 309 cm⁻¹ (66% P, 24% Si, 10% Cd); 2 from 319 to 369 cm⁻¹ (95% P); 6 from 427 to 489 cm⁻¹ (56% Si, 44% P). The widest gap between them spans 58 cm⁻¹. The lowest gap runs from 103 to 113 cm⁻¹, and the frequency of its upper edge is 1.09 times that of its lower edge.", "The mean frequency is 259 cm⁻¹. By element it is 100 for Cd, 341 for Si and 297 for P. At 298 K the root-mean-square displacement along one axis, averaged over all directions, is 0.110 Å for Cd, 0.083 Å for Si and 0.088 Å for P.", "The zero-point energy is 48.2 meV per atom, and the vibrational free energy, with it, is 7 meV per atom at 298 K, −104 at 600 K and −309 at 1000 K. At 298 K the entropy is 26.7 and the heat capacity at constant volume 21.3 J/(K·mol of atoms), which is 86% of 3R. These leave out anharmonicity, thermal expansion and any part of the electrons or spins.", "Along (ζ, 0, 0), ζ = 0: 0 (×3), 70 (×2), 87, 113, 153 (×2), 248 (×2), 273 (×2), 287, 293, 308, 319, 369, 431, 437 (×2), 464 (×2), 472; ζ = 1/4*: 42, 49, 69, 76, 77, 90, 122, 155, 157, 231, 245, 263, 268, 293, 297, 308, 324, 365, 428, 441, 444, 468, 472, 477; ζ = 1/2: 58, 66, 69, 82, 94, 102, 141, 159, 177, 217, 239, 252, 256, 284, 300, 302, 334, 360, 431, 445, 453, 465, 472, 485; ζ = 3/4*: 59, 65, 71, 76, 84, 86, 148, 155, 205, 214, 242, 245, 258, 269, 294, 296, 345, 355, 449, 454, 461, 464, 467, 476; ζ = 1: 58 (×2), 73 (×2), 76 (×2), 150 (×2), 207 (×2), 247 (×2), 269 (×2), 290 (×2), 351 (×2), 460 (×2), 464 (×2), 469 (×2).", "Along (ζ, ζ, 0), ζ = 0: as above; ζ = 1/8*: 28, 33, 57, 70, 74, 89, 117, 153, 156, 237, 249, 267, 270, 290, 296, 309, 322, 367, 429, 439, 442, 465, 471, 474; ζ = 1/4: 51, 58, 66, 71, 91, 94, 131, 157, 161, 224, 249, 258, 266, 286, 300, 308, 329, 364, 428, 440, 448, 468, 470, 488; ζ = 3/8*: 59, 60, 71, 72, 76, 88, 142, 160, 181, 217, 253, 254, 266, 278, 299, 301, 342, 362, 434, 443, 450, 469, 470, 482; ζ = 1/2: 57 (×2), 65 (×2), 80 (×2), 151 (×2), 205 (×2), 254 (×2), 273 (×2), 294 (×2), 355 (×2), 444 (×2), 457 (×2), 472 (×2).", "Along (0, 0, ζ), ζ = 0: as above; ζ = 1/4*: 28 (×2), 39, 69 (×2), 85, 116, 153 (×2), 248 (×2), 272 (×2), 287, 298, 300, 323, 367, 437, 440 (×2), 464 (×2), 477; ζ = 1/2: 50 (×2), 63, 69 (×2), 81, 133, 152 (×2), 247 (×2), 271 (×2), 278, 287, 302, 333, 363, 446, 448 (×2), 465 (×2), 487; ζ = 3/4*: 58 (×2), 70, 73 (×2), 76, 151 (×2), 165, 247 (×2), 248, 269 (×2), 285, 298, 343, 358, 455, 456 (×2), 465 (×2), 484; ζ = 1: 58 (×2), 73 (×2), 76 (×2), 150 (×2), 207 (×2), 247 (×2), 269 (×2), 290 (×2), 351 (×2), 460 (×2), 464 (×2), 469 (×2)."]}, "run_times": {"this_calculation": ["The learned potential PET-MAD, relaxation, and finite-displacement phonons in a supercell (256 atoms, 48 displacements): 41 s on 4 vCPUs (AMD EPYC).", "phonopy, phonon spectrum and thermal properties from given force constants (8 atoms): 2 s on 4 vCPUs (Intel Xeon).", "phonopy, phonon dispersion from given force constants (8 atoms): 1 s on 4 vCPUs (Intel Xeon).", "Together these used 2.9 vCPU-minutes."]}}